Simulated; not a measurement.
{"formula": "V5Mn", "space_group": "C2/m", "property": "magnetic ground state among collinear orders", "method": {"name": "r²SCAN", "program": "dft", "known_error": "On metals of V to Ni other than oxides and halides in our tests, it told rightly whether a magnet has a net moment or is an antiferromagnet in 82 of 96, made strong magnets' net moments 14% too large on average, and gave moments to 13 of 22 that have no magnetic order. Its competing phases and elements may have used any of our builds. Put on one zero, their energies agreed within 0.13 meV per atom in nine of ten, but about one magnetic run in fifty ended in another state."}, "notes": ["The moments are spins alone, and a site's is that within a sphere whose radius is about 0.4 of its atom's shortest bond.", "A label such as V2 counts that element's sites, in the structure's order.", "Plain r²SCAN's moments in the antiferromagnetic metals that we tested were about right where the measured ones are large, but 1 to 2 μB too high where those are about 2 μB or less. Plain r²SCAN also gives moments, small or large, to many metals that have no magnetic order."], "caution": "Some of these results are doubtful; see the notes after them.", "structure": {"cell": {"a": 9.44, "b": 2.93, "c": 5.915, "beta": 110.48}, "sites": [["V", "2a", 0, 0, 0], ["V", "4i", 0.3371, 0, 0.1761], ["V", "4i", 0.3371, 0, 0.6649], ["Mn", "2c", 0, 0, 0.5]], "relaxed_in": "r²SCAN", "starting_structure": "a calculated one from the Alexandria database"}, "values": {"magnetic_order": "antiferromagnetic", "kind_of_order_is_decided_in_this_method": false, "net_moment_μB_per_formula_unit": 0.0, "site_moments_μB": {"V2": [0.62, -0.62], "V3": [0.29, -0.29], "Mn": [1.13, -1.13]}, "list_of_orders": [{"order": "the ground state's order (spins opposed in all of the Mn–V2 pairs at 2.46 Å and none of the Mn–Mn pairs at 4.93 Å)", "energy_meV_per_magnetic_atom": -1.3}, {"order": "no moments", "energy_meV_per_magnetic_atom": 0}]}, "ground_state": {"method": "r²SCAN", "program": "dft", "energy_above_hull_meV_per_atom": 15}, "notes_on_the_results": {"notes": ["By their coarse meshes of k-points, the list's energies can be several meV off.", "The magnetic order is undecided, since the lowest states are too close to rank with confidence. The values are for one of them. Spins are opposed in all of the Mn–V2 pairs at 2.47 Å and in all of the V2–V2 pairs at 2.61 Å. The spins form alternating (001) layers, 1.8 to 2.0 Å apart. Only some starts reach its moments, and DFT often gives such a metal moments that the real one lacks, so this one's may not be real.", "This is the lowest state found from 14 collinear starts. The list's distances and energies, per magnetic atom, are from rougher runs with fewer k-points, on the structure relaxed from parallel spins. With the two compared states relaxed and with the full k-points, this state lies 3.7 meV per magnetic atom below the state without moments. The atoms that count as magnetic here are 2/5 of the V and all of the Mn."]}}